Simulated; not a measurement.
{"formula": "C18H17BrO2S", "space_group": "P-1", "property": "effective masses", "method": {"name": "r²SCAN+rVV10 without spin–orbit coupling or phonons, as the bare bands' conductivity masses, averaged over each edge's carriers at 300 K", "program": "The DFT code and BoltzTraP2 26.3.1"}, "notes": ["A carrier's mass is the harmonic mean over directions.", "The distance to the next band is the least at one k-point, among the states within 0.1 eV of the edge.", "A density-of-states mass gives the effective density of states at 300 K, and can lie under the conductivity mass where a band isn't parabolic.", "Coordinates of k are in the reciprocal axes of the conventional cell.", "The remaining notes are on the crystal's structure and ground state.", "In a crystal of molecules, the gap in r²SCAN+rVV10 was typically 35 to 45% narrower than by G₀W₀ in our tests."], "structure": {"cell": {"a": 6.063, "b": 10.932, "c": 12.661, "alpha": 69.9, "beta": 78.35, "gamma": 77.59}, "sites": [["C", "2i", 0.0037, 0.0741, 0.0985], ["C", "2i", 0.0127, 0.7621, 0.3923], ["C", "2i", 0.0316, 0.5953, 0.3102], ["C", "2i", 0.0736, 0.5793, 0.7135], ["C", "2i", 0.0843, 0.2778, 0.9552], ["C", "2i", 0.0831, 0.5052, 0.244], ["C", "2i", 0.1137, 0.6902, 0.7439], ["C", "2i", 0.1305, 0.6982, 0.3142], ["C", "2i", 0.1485, 0.6751, 0.0354], ["C", "2i", 0.1585, 0.15, 0.0215], ["C", "2i", 0.1607, 0.442, 0.613], ["C", "2i", 0.1883, 0.2708, 0.5342], ["C", "2i", 0.2288, 0.8763, 0.8888], ["C", "2i", 0.2741, 0.3787, 0.5358], ["C", "2i", 0.3046, 0.7503, 0.9585], ["C", "2i", 0.313, 0.194, 0.4564], ["C", "2i", 0.3515, 0.7311, 0.2429], ["C", "2i", 0.3901, 0.9564, 0.7993], ["H", "2i", 0.0241, 0.2852, 0.1932], ["H", "2i", 0.0625, 0.9752, 0.1509], ["H", "2i", 0.1268, 0.7768, 0.6684], ["H", "2i", 0.2054, 0.3388, 0.8978], ["H", "2i", 0.2037, 0.1882, 0.4001], ["H", "2i", 0.2729, 0.6631, 0.7803], ["H", "2i", 0.339, 0.1102, 0.0131], ["H", "2i", 0.3262, 0.8183, 0.1685], ["H", "2i", 0.3498, 0.9717, 0.7147], ["H", "2i", 0.3747, 0.0924, 0.5051], ["H", "2i", 0.3752, 0.0545, 0.8071], ["H", "2i", 0.4253, 0.4094, 0.4789], ["H", "2i", 0.441, 0.6496, 0.212], ["H", "2i", 0.4596, 0.752, 0.2918], ["H", "2i", 0.4589, 0.2391, 0.4047], ["H", "2i", 0.4845, 0.7093, 0.9528], ["H", "2i", 0.4331, 0.0915, 0.1972], ["O", "2i", 0.2225, 0.5488, 0.6265], ["O", "2i", 0.5014, 0.5065, 0.1214], ["S", "2i", 0.2569, 0.5083, 0.1141], ["Br", "2i", 0.1345, 0.9045, 0.4023]], "relaxed_in": "r²SCAN+rVV10", "starting_structure": "a measured one from the Crystallography Open Database"}, "values": {"electron_mass_mₑ": 12, "electron_masses_by_direction_mₑ": {"at 17° from b": 7.5, "at 30° from [10−1]": 15, "at 15° from [1−11]": 21}, "electron_density_of_states_mass_mₑ": 8.3, "effective_density_of_conduction_states_at_300_K_per_cm3": 6e+20, "conduction_bottom_at": "zone-boundary point k = (0.5, 0, 0.5)", "distance_to_the_next_conduction_band_eV": 0.0, "hole_mass_mₑ": 16, "hole_masses_by_direction_mₑ": {"at 12° from [101]": 9.7, "at 18° from [11−1]": 22, "at 7° from [1−10]": 27}, "hole_density_of_states_mass_mₑ": 11, "effective_density_of_valence_states_at_300_K_per_cm3": 9.5e+20, "valence_top_at": "zone-boundary point k = (0.5, 0, 0)", "distance_to_the_next_valence_band_eV": 0.0}, "ground_state": {"method": "r²SCAN+rVV10", "program": "dft", "energy_above_hull_meV_per_atom": 193, "magnetic_order": "none"}, "notes_on_the_results": {"on_the_method": {"known_error": "We have no test on crystals of molecules or on bands as narrow as its electrons' and holes', whose masses depend strongly on the functional, and whose real carriers often hop as small polarons."}}, "run_times": {"this_property": ["r²SCAN+rVV10 single point with band energies, 6 runs (78 atoms, 16 k-points): from 13 s (bands at 14 k-points) to 90 s (bands at 320 k-points) on 16 vCPUs, summing to 4.9 min.", "BoltzTraP2, band interpolation and Boltzmann transport (78 atoms, 11 bands, 303 irreducible k-points): 5 s on 4 vCPUs (Intel Xeon).", "Together these used 78 vCPU-minutes."]}}